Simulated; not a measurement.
{"formula": "NiMnTe3", "space_group": "R-3", "property": "relaxed structure and formation energy", "method": {"name": "r²SCAN", "program": "dft", "known_error": "On magnetic metals in our tests, it missed measured formation enthalpies by 0.08 eV per atom and volumes by 2% on average. Its competing phases and elements may have used any of our builds. Put on one zero, their energies agreed within 0.13 meV per atom in nine of ten, but about one magnetic run in fifty ended in another state."}, "notes": ["A learned potential took the relaxation's first steps, and DFT finished it. No distortion of lower symmetry was looked for, except any that an order of spins or orbitals brings, so the crystal may be unstable against one.", "The values with spin–orbit coupling rest on a further run, with no atom moved and the spins started along c. All the others leave it out.", "The hull is built from a list of measured and predicted phases of these elements, in the same method. Most of those were relaxed by a learned potential and then loosely by DFT, which in a few left the potential's cell as it was.", "In our tests the cohesive energies of 22 transition metals missed by 0.4 eV per atom on average, and a compound carries its elements' errors in proportion.", "The states at the Fermi level are averaged over about 0.1 eV.", "Our list of phases has no other structure of this formula, so none was compared.", "r²SCAN can give a metal moments that are too large, or that the real one lacks, and can choose the wrong order."], "caution": "Some of these results are doubtful; see the notes after them.", "values": {"formation_energy_eV_per_atom": -0.254, "energy_above_hull_meV_per_atom": 124, "cohesive_energy_eV_per_atom": 3.19, "band_gap_eV": 0.0, "states_at_fermi_level_per_eV_per_atom": 0.61, "unenhanced_sommerfeld_coefficient_mJ_per_K2_per_mol_of_atoms": 1.45, "density_g_per_cm3": 6.92, "volume_Å3_per_atom": 23.82, "magnetic_order": "antiferromagnetic", "kind_of_order_is_decided_in_this_method": false, "net_moment_μB_per_formula_unit": 0.0, "formation_energy_with_spin_orbit_eV_per_atom": -0.254, "band_gap_with_spin_orbit_eV": 0.0, "states_at_fermi_level_with_spin_orbit_per_eV_per_atom": 0.6, "dimensions_of_bonding": 3, "is_polar": false, "nearest_neighbours_Å": {"Ni–Te": 2.62, "Mn–Te": 2.74}, "neighbours": {"Ni": "6 Te (3 at 2.62 and 3 at 2.66 Å) [NiTe₆ octahedron, angles 82 to 98°]", "Mn": "6 Te (3 at 2.74 and 3 at 2.78 Å) [MnTe₆ octahedron, angles 85 to 100°]", "Te": "2 Ni at 2.62 and 2.66 Å and 2 Mn at 2.74 and 2.78 Å"}, "shortest_distances_of_other_pairs_Å": {"Ni–Mn": 3.27, "Ni–Ni": 3.97, "Mn–Mn": 3.99}, "lowest_mixture_of_other_formulas": [{"formula": "NiTe2", "space_group": "P-3m1", "share_of_atoms": 0.6, "formation_energy_eV_per_atom": -0.225, "structure_is_from": "the Materials Project"}, {"formula": "MnTe", "space_group": "P4/nmm", "share_of_atoms": 0.4, "formation_energy_eV_per_atom": -0.607, "structure_is_from": "our own calculations"}], "energy_above_that_mixture_meV_per_atom": 124}, "structure": {"cell": {"a": 6.86, "c": 17.535}, "sites": [["Ni", "6c", 0, 0, 0.1598], ["Mn", "6c", 0, 0, 0.3463], ["Te", "18f", 0.0149, 0.3231, 0.7526]], "relaxed_in": "r²SCAN", "before_relaxation": {"source": "a calculated one from the Alexandria database", "space_group": "R-3", "cell": {"a": 6.826, "c": 16.908}, "sites": [["Ni", "6c", 0, 0, 0.1616], ["Mn", "6c", 0, 0, 0.3371], ["Te", "18f", 0.0051, 0.3279, 0.7514]]}}, "notes_on_the_results": {"notes": ["Through its 6 Te, Ni shares a face with 1 Mn, edges with 3 Ni, and corners with 9 Mn. Through its 6 Te, Mn shares a face with 1 Ni, edges with 3 Mn, and corners with 9 Ni.", "The formation energy is relative to ferromagnetic fcc Ni, antiferromagnetic δ-Mn (lower in r²SCAN than its usual form) and trigonal Te.", "The MnTe in the mixture lies 49 meV per atom below its usual form, which is in space group P6_3/mmc (COD 1537607).", "The magnetic order is undecided, since the lowest states are too close to rank with confidence.", "The Mn ions lie on a symmetry axis and, by a rough count from the net moment, may have their d level partly filled. Uniform strains that split it led to no clearly lower state, but no run started from a Jahn–Teller distortion that alternates from ion to ion. So r²SCAN could have missed a gap that needs such a distortion, or an order of the orbitals or charges."]}, "run_times": {"relaxation_and_ground_state": ["The learned potential PET-OMat, first guess at the structure, which DFT may not use (10 atoms): 9 s on 4 vCPUs (AMD EPYC).", "r²SCAN single point (10 atoms, 50 k-points, spin-polarised): 38 s on 4 vCPUs (AMD EPYC).", "r²SCAN relaxation, 4 runs (spin-polarised): from 22 s (20 atoms, 98 k-points, 5 steps) to 52 s (10 atoms, 8×8×8 k-mesh, 5 steps) on 16 vCPUs (AMD EPYC), summing to 2.0 min.", "r²SCAN single point, 31 runs (spin-polarised): from 8 s (20 atoms, 49 k-points, light settings) to 4.0 min (40 atoms, 64 k-points, light settings) on 16 vCPUs, summing to 15 min.", "r²SCAN single point (10 atoms, 98 k-points, spin-polarised, light settings): 19 s on 4 vCPUs (AMD EPYC).", "r²SCAN single point with band energies (20 atoms, 256 k-points, bands at 98 k-points, spin-polarised): 73 s on 16 vCPUs (AMD EPYC).", "r²SCAN single point with density of states (20 atoms, 49 k-points, 392-point k-mesh for the density of states, spin-polarised): 33 s on 16 vCPUs (AMD EPYC).", "r²SCAN+SOC single point with density of states (20 atoms, 49 k-points, 392-point k-mesh for the density of states): 94 s on 16 vCPUs (AMD EPYC).", "Together these used 5.5 vCPU-hours."]}}